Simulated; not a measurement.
{"formula": "Mg8CuZn2", "space_group": "C2/m", "property": "relaxed structure and formation energy", "method": {"name": "r²SCAN", "program": "dft", "known_error": "On alloys and other crystals with few anions or none in our tests, it missed measured formation enthalpies by 0.05 eV per atom and volumes by 1.5% on average. Its competing phases and elements may have used any of our builds. Put on one zero, their energies agreed within 0.13 meV per atom in nine of ten, but about one magnetic run in fifty ended in another state."}, "notes": ["A learned potential took the relaxation's first steps, and DFT finished it. No distortion of lower symmetry was looked for, except any that an order of spins or orbitals brings, so the crystal may be unstable against one.", "The hull is built from a list of measured and predicted phases of these elements, in the same method. Most of those were relaxed by a learned potential and then loosely by DFT, which in a few left the potential's cell as it was.", "In our tests the cohesive energies of 22 transition metals missed by 0.4 eV per atom on average, and a compound carries its elements' errors in proportion.", "The states at the Fermi level are averaged over about 0.1 eV.", "A label such as Mg1 counts that element's sites, in the structure's order.", "The formation energy is relative to hcp Mg, fcc Cu and hcp Zn.", "Our list of phases has no other structure of this formula, so none was compared."], "values": {"formation_energy_eV_per_atom": -0.029, "energy_above_hull_meV_per_atom": 53, "cohesive_energy_eV_per_atom": 1.89, "band_gap_eV": 0.0, "states_at_fermi_level_per_eV_per_atom": 0.29, "unenhanced_sommerfeld_coefficient_mJ_per_K2_per_mol_of_atoms": 0.69, "density_g_per_cm3": 3.02, "volume_Å3_per_atom": 19.41, "magnetic_order": "none", "dimensions_of_bonding": 3, "is_polar": false, "nearest_neighbours_Å": {"Mg–Cu": 2.67, "Mg–Zn": 2.75}, "neighbours": {"Mg1": "1 Cu at 2.67 Å, 2 Zn at 2.80 Å and 6 Mg at 2.95 to 3.09 Å", "Mg2": "1 Cu at 2.69 Å, 3 Zn (1 at 2.75 and 2 at 2.92 Å) and 6 Mg at 3.02 to 3.07 Å", "Mg3": "3 Zn (1 at 2.76 and 2 at 2.98 Å) and 8 Mg at 3.03 to 3.23 Å", "Mg4": "2 Zn at 2.79 and 3.38 Å, 2 Cu at 2.79 Å and 8 Mg at 2.95 to 3.47 Å", "Cu": "8 Mg (2 at 2.67, 2 at 2.69 and 4 at 2.79 Å) [distorted cube]", "Zn": "10 Mg (9 at 2.75 to 2.98 and 1 at 3.38 Å)"}, "lowest_mixture_of_other_formulas": [{"formula": "Mg", "share_of_atoms": 0.591}, {"formula": "Mg2CuZn3", "space_group": "R-3m", "share_of_atoms": 0.273, "formation_energy_eV_per_atom": -0.198, "structure_is_from": "Alexandria"}, {"formula": "MgCuZn", "space_group": "Imma", "share_of_atoms": 0.136, "formation_energy_eV_per_atom": -0.208, "structure_is_from": "the Materials Project"}], "energy_above_that_mixture_meV_per_atom": 53}, "structure": {"cell": {"a": 15.39, "b": 4.598, "c": 6.538, "beta": 112.67}, "sites": [["Mg", "4i", 0.1008, 0, 0.4359], ["Mg", "4i", 0.162, 0, 0.9337], ["Mg", "4i", 0.3106, 0, 0.7351], ["Mg", "4i", 0.4797, 0, 0.22], ["Cu", "2a", 0, 0, 0], ["Zn", "4i", 0.3194, 0, 0.3212]], "relaxed_in": "r²SCAN", "before_relaxation": {"source": "a calculated one from the Alexandria database", "space_group": "C2/m", "cell": {"a": 15.887, "b": 4.623, "c": 6.455, "beta": 111.92}, "sites": [["Mg", "4i", 0.0992, 0, 0.4357], ["Mg", "4i", 0.1595, 0, 0.9386], ["Mg", "4i", 0.3062, 0, 0.728], ["Mg", "4i", 0.4799, 0, 0.218], ["Cu", "2a", 0, 0, 0], ["Zn", "4i", 0.3207, 0, 0.312]]}}, "notes_on_the_results": {"notes": ["No moments survive from a start with parallel spins."]}, "run_times": {"relaxation_and_ground_state": ["The learned potential PET-MAD, first guess at the structure, which DFT may not use (11 atoms): 16 s on 4 vCPUs (AMD EPYC).", "r²SCAN single point, 2 runs (11 atoms): 13 s (160 k-points, light settings) and 22 s (48 k-points, spin-polarised) on 4 vCPUs (AMD EPYC).", "r²SCAN single point, 2 runs (11 atoms): 7 s (160 k-points, spin-polarised, light settings) and 8 s (432 k-points) on 16 vCPUs (AMD EPYC).", "r²SCAN relaxation, 2 runs (11 atoms, 6 steps): 12 s (200 k-points) and 22 s (432 k-points) on 16 vCPUs (AMD EPYC).", "r²SCAN single point with band energies (11 atoms, 243 k-points, bands at 278 k-points): 12 s on 16 vCPUs (AMD EPYC).", "Together these used 20 vCPU-minutes."]}}